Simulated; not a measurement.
{"material": "P4/nmm InBi(001) on F-43m ZnSe(100)", "family": "metals on semiconductors and insulators", "design": {"substrate": "ZnSe", "film": "InBi", "fit": 1}, "method": "One abrupt interface between two stoichiometric slabs in vacuum, at 0 K, with the film strained to the substrate. Indices are on the axes of each space group's standard setting. Each crystal was relaxed beforehand in r²SCAN+rVV10 in VASP. The learned potential PET-MAD ranked its faces and endings, and with D3 chose the arrangement, and but for magnetic metals and some other magnets set the film's thinning and inner displacements and each slab's far face, which DFT holds as they are. r²SCAN+rVV10 in our DFT code (PAW, 480 eV, dipole correction) relaxed up to 6 Å on each side of the interface, and the same atoms of each slab alone, for up to three pairs of endings. The values are those of the pair with the highest work of separation less the cost of its two cuts, which is the potential's less what the bare slabs gain in DFT. Band edges are those of the unstrained bulk crystals in HSE06, plus any spin–orbit shift from r²SCAN in VASP, lined up by the atoms' potentials in each slab's middle, and followed to the interface along any field there.", "check_against_measurements": {"summary": "The barriers were compared with published measurements on 249 pairs, whatever face was measured and with a pair's two barriers related by its measured gap, and were 0.45 eV off for electrons and 0.53 for holes (root mean square), with the largest misses on wide gaps. Their differences between two substrates under one metal beat predicting none, though for electrons only narrowly without the gaps of over 5 eV, but those between two metals on one substrate didn't: they were 0.44 eV off against 0.38, though 70% of those measured at 0.2 eV or more had the right sign. The works were compared with those of 62 pairs, mostly from liquid drops on ceramics or glass and then raised by 28% (the median by which the solid metals' calculated surface energies exceed their liquids' measured surface tensions), and were 0.76 J/m² too high on average, most of all on nitrides, SiC and diamond, and their differences were worse than predicting none (1.04 against 0.54 J/m²). The dipole is unchecked. Where two metals' barriers were calculated to differ by 0.65 eV or more, the measured difference was typically a third of that, so a ranking of metals is the calculation's, and may not hold in real contacts. The 25 electron barriers that were calculated at 0.6 eV or less, with 1.5 eV or more for holes, were 0.5 eV too low on average. About a fifth of the library was added after this comparison: most of its magnets, ordered alloys and semimetals, every crystal of over 24 atoms, and those with Pr, Nd or a noble gas. Eleven electron barriers with those metals, seven of them Cr's, were then 0.77 eV off, or 0.43 without Cr on BN, which was 2.2 eV too low. Three more were stopped unfinished.", "properties": {"electron barrier": {"bar": "missed, with an error in a change of substrate of 0.63 eV, against a bar of 0.40 and 1.31 for predicting no change", "least_change_taken_as_resolved": "0.65 eV"}, "hole barrier": {"bar": "missed, with an error in a change of substrate of 0.80 eV, against a bar of 0.40 and 1.71 for predicting no change", "least_change_taken_as_resolved": "0.8 eV"}}, "failed": {"a barrier's change between two metals on one substrate": "an error of 0.44 eV, against a bar of 0.40 and 0.38 for predicting no change", "work of separation": "an error in a change of 1.04 J/m², against a bar of 0.45 and 0.54 for predicting no change"}}, "known_limit": "Against measurements of liquid metals on crystals with a gap, this method's works of separation did worse than predicting no change. They are those of ideal, clean faces, and can be many times the measured ones, above all on diamond, SiC and nitrides. Our DFT code often warns that a k-mesh, which is shifted off Γ, lacks the crystal's symmetry. For 107 bulk crystals with that warning, the HSE06 gaps were within 0.1 eV of VASP's. Its effect on the slabs is untested.", "warnings": ["Nothing tests how far the two crystals would react in time, or whether this interface could be grown. Other faces, endings or oxygen contents can give very different values."], "caution": "Some of these results are doubtful; see the notes after them.", "substrate": {"formula": "ZnSe", "space_group": "F-43m", "lattice_lengths_A": [5.645, 5.645, 5.645], "face": "(100)", "cells_in_the_ending": 2, "outer_planes_before_relaxing": "Zn, Se₂ at 1.4 Å, Zn₂ at 2.8 Å", "on_the_relaxed_bare_face": "each element's outermost atom lies at a depth of 0.0 Å for Zn and 0.1 Å for Se", "hse06_gap_eV": 2.34, "r2scan_rvv10_gap_without_spin_orbit_coupling_eV": 1.87, "spin_orbit_coupling_included": true, "bare_ionisation_energy_eV": 5.85, "bare_electron_affinity_eV": 3.51}, "film": {"formula": "InBi", "space_group": "P4/nmm", "lattice_lengths_A": [4.867, 4.867, 5.165], "face": "(001)", "cells_in_the_ending": 1, "outer_planes_before_relaxing": "Bi, In₂ at 1.9 Å", "on_the_relaxed_bare_face": "each element's outermost atom lies at a depth of 0.0 Å for Bi and 1.7 Å for In", "note": "The lattice lengths are the unstrained crystal's, and the bare levels the strained film's.", "bare_work_function_eV": 4.64}, "fit": "5 cells of InBi(001) on 8 of ZnSe(100), with [2-10] along [001], in 127.5 Å² and 172 atoms; the film is strained by +3.7% and +3.7% in the plane and −8.0% along its normal", "values": {"electron_barrier_eV": 1.62, "hole_barrier_eV": 0.72, "work_of_separation_J_per_m2": 0.29, "shortest_distance_across_A": 2.87, "interface_dipole_eV": -0.49}, "standard_errors": {}, "definitions": {"electron_barrier_eV": "The substrate's conduction edge less the Fermi level.", "hole_barrier_eV": "The Fermi level less the substrate's valence edge.", "work_of_separation_J_per_m2": "The energy to part the interface into two relaxed slabs, with the film still strained.", "shortest_distance_across_A": "The shortest distance between an atom of the substrate and one of the film.", "interface_dipole_eV": "How far joining raises the film's levels against the substrate's, from where a common vacuum level puts them."}, "search": ["the learned potential PET-MAD, with D3's dispersion, relaxed 32 placings of 2 pairs of endings, and has a work of separation of 0.30 J/m² for this one", "ZnSe(100) is made neutral by a partly filled outer plane, and ends, before relaxing and in 2 cells of its face, in Zn, Se₂ at 1.4 Å, Zn₂ at 2.8 Å", "InBi ends, before relaxing and in one cell of its face, in Bi, In₂ at 1.9 Å"], "other_endings": ["in the same DFT with ZnSe ending in Se, Zn₂ at 1.4 Å, Se₂ at 2.8 Å, which ranks 0.40 J/m² behind: electron barrier 0.01 eV, hole barrier 2.33 eV, dipole −0.27 eV and work of separation 0.18 J/m², with a bare ionisation energy of 7.24 eV for ZnSe and Bi–Se nearest across (its joined cell's furthest atom, of Bi, moved 0.58 Å; less sure, for charge in r²SCAN's own bands)"], "bonding": "shortest distance across 2.87 Å (Bi–Zn, the film's atom first); contacts within 1.17 times their covalent radii and 0.7 Å of both atoms' shortest: Bi–Zn 2.4 per nm² at 2.87–2.91 Å", "structure": {"cell_A": [[7.983, 7.983, 0.0], [-7.983, 7.983, 0.0], [0.0, 0.0, 48.0]], "symbols": "Zn Se Se Zn Zn Se Se Zn Zn Se Se Zn Zn Se Se Zn Zn Se Se Zn Zn Se Se Zn Zn Se Se Zn Zn Se Se Zn Zn Se Se Zn Zn Se Se Zn Zn Se Se Zn Zn Se Se Zn Zn Se Se Zn Zn Se Se Zn Zn Se Se Zn Zn Se Se Zn Zn Se Se Zn Zn Se Se Zn Zn Se Se Zn Zn Se Se Zn Zn Se Se Zn Zn Se Se Zn Zn Se Se Zn Zn Se Se Zn Zn Se Se Zn Zn Se Se Zn Zn Se Se Zn Zn Se Se Zn Bi In In Bi Bi In In Bi Bi In In Bi Bi In In Bi Bi In In Bi Bi In In Bi Bi In In Bi Bi In In Bi Bi In In Bi Bi In In Bi Bi In In Bi Bi In In Bi Bi In In Bi Bi In In Bi Bi In In Bi", "substrate_atoms": 112, "positions_from_the_learned_potential_A": [[1.99, 2.0, 7.38], [-0.25, 2.0, 7.5], [0.24, 5.99, 7.5], [3.99, 11.97, 8.96], [-0.0, 3.99, 8.96], [1.99, 3.98, 10.39], [-2.0, 4.0, 10.39], [2.0, 2.0, 11.8], [2.0, 5.99, 11.8], [-0.0, 2.0, 13.22], [-0.0, 5.99, 13.22], [-3.99, 3.99, 14.63], [0.0, 3.99, 14.63], [2.0, 3.99, 16.04], [-2.0, 3.99, 16.04], [-2.0, 5.99, 17.45], [-2.0, 2.0, 17.45], [0.0, 2.0, 18.86], [0.0, 5.99, 18.86], [-3.99, 3.99, 20.28], [-0.01, 3.99, 20.27], [1.98, 3.99, 21.68], [-1.99, 4.0, 21.71], [-1.99, 6.03, 23.14], [5.89, 9.92, 23.05], [-0.04, 1.77, 24.44], [0.04, 6.25, 24.59], [0.01, 4.01, 24.6], [-2.0, 5.99, 7.38], [-4.24, 5.99, 7.5], [-3.75, 9.98, 7.5], [7.98, 7.98, 8.96], [-4.0, 7.98, 8.96], [-2.0, 7.97, 10.39], [-5.99, 7.99, 10.39], [-2.0, 5.99, 11.8], [-2.0, 9.98, 11.8], [-3.99, 5.99, 13.22], [-3.99, 9.98, 13.22], [0.0, 0.0, 14.63], [-3.99, 7.98, 14.63], [-2.0, 7.98, 16.04], [-5.99, 7.98, 16.04], [2.0, 2.0, 17.45], [-5.99, 5.99, 17.45], [-3.99, 5.99, 18.86], [-3.99, 9.98, 18.86], [-7.97, 7.98, 20.27], [-3.95, 7.98, 20.26], [-1.99, 8.01, 21.71], [-5.95, 7.97, 21.64], [-5.93, 9.93, 23.07], [-5.92, 6.0, 23.09], [-3.97, 5.81, 24.59], [-4.02, 10.18, 24.55], [-3.67, 8.01, 25.25], [5.98, 5.99, 7.38], [3.74, 5.99, 7.5], [4.23, 9.98, 7.5], [-0.0, 7.98, 8.96], [3.99, 7.98, 8.96], [5.98, 7.97, 10.39], [1.99, 7.99, 10.39], [5.99, 5.99, 11.8], [5.99, 9.98, 11.8], [3.99, 5.99, 13.22], [3.99, 9.98, 13.22], [0.0, 7.98, 14.63], [3.99, 7.98, 14.63], [5.99, 7.98, 16.04], [2.0, 7.98, 16.04], [2.0, 9.98, 17.45], [2.0, 5.99, 17.45], [3.99, 5.99, 18.86], [3.99, 9.98, 18.86], [-0.0, 7.99, 20.28], [3.96, 7.98, 20.26], [5.96, 7.97, 21.62], [1.99, 8.0, 21.69], [1.93, 9.99, 23.15], [2.06, 6.0, 23.11], [4.07, 5.71, 24.47], [3.96, 10.07, 24.56], [3.75, 7.86, 25.23], [1.99, 9.99, 7.38], [-0.25, 9.98, 7.5], [0.24, 13.97, 7.5], [3.99, 3.99, 8.96], [-0.0, 11.98, 8.96], [1.99, 11.96, 10.39], [-2.0, 11.99, 10.39], [2.0, 9.98, 11.8], [2.0, 13.97, 11.8], [-0.0, 9.98, 13.22], [-0.0, 13.97, 13.22], [3.99, 3.99, 14.63], [0.0, 11.97, 14.63], [2.0, 11.97, 16.04], [-2.0, 11.97, 16.04], [5.99, 5.99, 17.45], [-2.0, 9.98, 17.45], [-0.0, 9.98, 18.86], [-0.0, 13.97, 18.86], [-3.99, 11.97, 20.28], [0.02, 11.97, 20.27], [2.01, 11.97, 21.7], [-1.97, 11.96, 21.66], [-1.96, 13.98, 23.04], [-2.0, 10.01, 23.16], [-0.03, 9.86, 24.64], [0.04, 14.27, 24.42], [-0.13, 12.09, 25.21], [-0.6, 5.24, 40.62], [-2.99, 6.04, 38.92], [-1.39, 2.85, 38.92], [4.19, 11.62, 37.11], [-0.6, 5.24, 35.93], [-3.0, 6.03, 34.11], [-1.4, 2.84, 34.11], [4.19, 11.62, 32.3], [-0.56, 5.25, 31.08], [-3.01, 6.01, 29.31], [-1.36, 2.86, 29.23], [4.23, 11.68, 27.52], [-3.79, 11.63, 40.62], [1.8, 4.44, 38.92], [-4.59, 9.23, 38.92], [1.0, 2.04, 37.11], [-3.79, 11.62, 35.93], [1.79, 4.44, 34.11], [-4.59, 9.23, 34.11], [1.0, 2.04, 32.3], [-3.8, 11.64, 31.19], [1.82, 4.36, 29.31], [-4.59, 9.21, 29.35], [1.06, 2.02, 27.55], [5.79, 8.44, 40.62], [3.39, 9.23, 38.92], [4.99, 6.04, 38.92], [2.6, 6.83, 37.11], [5.79, 8.43, 35.93], [3.39, 9.23, 34.11], [4.99, 6.03, 34.11], [2.6, 6.83, 32.3], [5.86, 8.47, 31.11], [3.45, 9.33, 29.31], [4.88, 6.09, 29.4], [2.56, 6.96, 27.63], [-5.39, 6.84, 40.62], [0.2, 15.61, 38.92], [1.8, 12.43, 38.92], [-0.6, 13.22, 37.11], [-5.39, 6.83, 35.93], [0.2, 15.61, 34.11], [1.8, 12.42, 34.11], [-0.6, 13.22, 32.3], [-5.4, 6.8, 31.16], [0.26, 15.66, 29.32], [1.86, 12.38, 29.32], [-0.66, 13.15, 27.76], [1.0, 10.03, 40.62], [-1.4, 10.82, 38.92], [0.2, 7.64, 38.92], [-2.19, 8.43, 37.11], [1.0, 10.03, 35.93], [-1.4, 10.82, 34.11], [0.2, 7.63, 34.11], [-2.19, 8.43, 32.3], [1.02, 10.0, 31.16], [-1.44, 10.78, 29.42], [0.2, 7.66, 29.34], [-2.21, 8.4, 27.63]], "relaxed_positions_A": [[1.99, 2.0, 7.38], [-0.25, 2.0, 7.5], [0.24, 5.99, 7.5], [3.99, 11.97, 8.96], [-0.0, 3.99, 8.96], [1.99, 3.98, 10.39], [-2.0, 4.0, 10.39], [2.0, 2.0, 11.8], [2.0, 5.99, 11.8], [0.0, 2.0, 13.22], [0.0, 5.99, 13.22], [-3.99, 3.99, 14.63], [0.0, 3.99, 14.63], [2.0, 3.99, 16.04], [-2.0, 3.99, 16.04], [-2.0, 5.99, 17.45], [-2.0, 2.0, 17.45], [0.0, 2.0, 18.86], [0.0, 5.99, 18.86], [-3.99, 3.99, 20.28], [-0.01, 3.99, 20.27], [1.98, 3.99, 21.68], [-2.0, 4.01, 21.7], [-1.98, 6.03, 23.14], [5.89, 9.94, 23.04], [-0.05, 1.76, 24.43], [0.04, 6.24, 24.62], [0.0, 4.0, 24.67], [-2.0, 5.99, 7.38], [-4.24, 5.99, 7.5], [-3.75, 9.98, 7.5], [7.98, 7.98, 8.96], [-4.0, 7.98, 8.96], [-2.0, 7.97, 10.39], [-5.99, 7.99, 10.39], [-2.0, 5.99, 11.8], [-2.0, 9.98, 11.8], [-3.99, 5.99, 13.22], [-3.99, 9.98, 13.22], [0.0, 0.0, 14.63], [-3.99, 7.98, 14.63], [-2.0, 7.98, 16.04], [-5.99, 7.98, 16.04], [2.0, 2.0, 17.45], [-5.99, 5.99, 17.45], [-3.99, 5.99, 18.86], [-3.99, 9.98, 18.86], [-7.97, 7.98, 20.27], [-3.95, 7.99, 20.26], [-1.99, 8.01, 21.72], [-5.95, 7.98, 21.64], [-5.94, 9.94, 23.08], [-5.92, 6.0, 23.08], [-3.97, 5.79, 24.59], [-4.04, 10.19, 24.59], [-3.74, 8.0, 25.22], [5.98, 5.99, 7.38], [3.74, 5.99, 7.5], [4.23, 9.98, 7.5], [-0.0, 7.98, 8.96], [3.99, 7.98, 8.96], [5.98, 7.97, 10.39], [1.99, 7.99, 10.39], [5.99, 5.99, 11.8], [5.99, 9.98, 11.8], [3.99, 5.99, 13.22], [3.99, 9.98, 13.22], [0.0, 7.98, 14.63], [3.99, 7.98, 14.63], [5.99, 7.98, 16.04], [2.0, 7.98, 16.04], [2.0, 9.98, 17.45], [2.0, 5.99, 17.45], [3.99, 5.99, 18.86], [3.99, 9.98, 18.86], [-0.01, 7.98, 20.28], [3.95, 7.98, 20.26], [5.96, 7.98, 21.61], [1.99, 7.99, 21.7], [1.91, 9.99, 23.14], [2.03, 5.99, 23.11], [4.07, 5.69, 24.48], [3.95, 10.08, 24.55], [3.79, 7.87, 25.16], [1.99, 9.99, 7.38], [-0.25, 9.98, 7.5], [0.24, 13.97, 7.5], [3.99, 3.99, 8.96], [-0.0, 11.98, 8.96], [1.99, 11.96, 10.39], [-2.0, 11.99, 10.39], [2.0, 9.98, 11.8], [2.0, 13.97, 11.8], [0.0, 9.98, 13.22], [0.0, 13.97, 13.22], [3.99, 3.99, 14.63], [0.0, 11.97, 14.63], [2.0, 11.97, 16.04], [-2.0, 11.97, 16.04], [5.99, 5.99, 17.45], [-2.0, 9.98, 17.45], [0.0, 9.98, 18.86], [0.0, 13.97, 18.86], [-3.99, 11.97, 20.28], [0.02, 11.97, 20.27], [2.0, 11.97, 21.69], [-1.98, 11.95, 21.67], [-1.97, 13.98, 23.03], [-2.01, 10.01, 23.17], [-0.03, 9.85, 24.66], [0.05, 14.28, 24.41], [-0.1, 12.1, 25.14], [-0.61, 5.24, 40.76], [-3.0, 6.03, 39.06], [-1.4, 2.84, 39.06], [4.19, 11.62, 37.25], [-0.61, 5.23, 36.07], [-3.0, 6.02, 34.26], [-1.41, 2.83, 34.25], [4.19, 11.62, 32.45], [-0.59, 5.22, 31.09], [-2.99, 6.02, 29.29], [-1.36, 2.82, 29.21], [4.2, 11.66, 27.51], [-3.8, 11.62, 40.76], [1.79, 4.43, 39.06], [-4.59, 9.23, 39.06], [0.99, 2.04, 37.25], [-3.8, 11.62, 36.07], [1.79, 4.43, 34.26], [-4.6, 9.22, 34.25], [0.99, 2.04, 32.45], [-3.8, 11.63, 31.2], [1.81, 4.37, 29.32], [-4.53, 9.2, 29.35], [1.1, 2.0, 27.54], [5.78, 8.43, 40.76], [3.39, 9.22, 39.06], [4.99, 6.03, 39.06], [2.59, 6.83, 37.25], [5.78, 8.42, 36.07], [3.38, 9.22, 34.26], [4.98, 6.03, 34.25], [2.59, 6.83, 32.45], [5.83, 8.46, 31.12], [3.42, 9.31, 29.31], [4.88, 6.09, 29.4], [2.55, 6.92, 27.62], [-5.4, 6.83, 40.76], [0.19, 15.61, 39.06], [1.79, 12.42, 39.06], [-0.6, 13.21, 37.25], [-5.39, 6.83, 36.07], [0.19, 15.6, 34.26], [1.79, 12.41, 34.25], [-0.6, 13.21, 32.45], [-5.37, 6.81, 31.16], [0.25, 15.65, 29.35], [1.82, 12.41, 29.32], [-0.68, 13.17, 27.74], [0.99, 10.03, 40.76], [-1.4, 10.82, 39.06], [0.2, 7.63, 39.06], [-2.2, 8.42, 37.25], [0.99, 10.02, 36.07], [-1.41, 10.81, 34.26], [0.19, 7.62, 34.25], [-2.2, 8.42, 32.45], [1.0, 10.01, 31.16], [-1.44, 10.8, 29.41], [0.22, 7.63, 29.37], [-2.15, 8.4, 27.6]], "largest_force_eV_per_A": 0.028}, "notes_on_the_results": {"warnings": ["ZnSe's bare levels, and so the dipole, are those of its partly filled plane, and may be far from a real surface's. So may the line-up, where the crystals hardly bond.", "The joined cell has rearranged, moving an atom of Zn in ZnSe by 1.2 Å, and another search could end elsewhere.", "Alone, the slab of ZnSe has rearranged, moving an atom of Zn by 1.2 Å, much as in the joined cell. Its bare levels are that slab's, and the work is measured against it.", "The calculated cell of InBi differs in shape from its measured one by over 5%, so the fit and the strains may not be the real crystal's."]}, "run_times": ["structure search with the learned potential PET-MAD and D3 (172 atoms): 212 s on 16 vCPUs (Intel Xeon).", "r²SCAN+rVV10 potentials and edges of a bulk crystal in our DFT code (2 atoms): 5 s on 16 vCPUs (Intel Xeon).", "HSE06 band edges of a bulk crystal in our DFT code (2 atoms): 6 s on 16 vCPUs (AMD EPYC).", "r²SCAN+rVV10 relaxation of a slab in our DFT code, 5 runs (60 to 172 atoms): 102 to 837 s each on 16 vCPUs (AMD EPYC).", "r²SCAN+rVV10 single point of a slab in our DFT code, 2 runs (172 atoms): 310 to 372 s each on 60 vCPUs (AMD EPYC, Intel Xeon).", "r²SCAN+rVV10 single point of a slab in our DFT code, 3 runs (60 to 112 atoms): 201 to 373 s each on 16 vCPUs (AMD EPYC)."]}